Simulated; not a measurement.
{"stack_from_the_bottom_up": "Rh(111) | about 7.5 Cl atoms per nm² | Rh(111)", "subject": "The electrical resistance and the adhesion of a join that holds foreign atoms, such as an etch, a precursor or the air leaves, as at the floor of a via in a chip's wiring.", "series": ["Conductors on both sides of about 7.5 Cl atoms per nm² (what changes is the conductor)", "Rh(111) | about 7.5 Cl atoms per nm² | another conductor (what changes is that conductor, and with it the match of the lattices)", "Cl between two crystals of Rh(111) (what changes is its amount)", "About 7.5 foreign atoms per nm² between two crystals of Rh(111) (what changes is their element)"], "method": {"structure": "Plane-wave PAW r²SCAN in our DFT code, at 0 K, with a smooth cutoff centred on 450 eV and no spin–orbit coupling. The slab has 98 atoms and 56 Å², with vacuum beyond it and a dipole correction. Its crystals share one plane lattice, at which each bulk was relaxed along the normal. Each lead's outer planes keep that bulk's spacing, and the upper ones move as one block. The rest was relaxed with 16 k-points in the plane and 0.2 eV of Gaussian smearing, without spin.", "search": "The learned potentials PET-MAD-XS and PET-MAD proposed forms, in 1,350 relaxations and short anneals. Those varied each crystal's translation and twin, the foreign atoms' places, and the number of each lead's atoms at its face (by whole formula units), which come from or go to its bulk. 3 of 4 independent searches ended within 0.01 J/m² of PET-MAD's lowest. r²SCAN relaxed 15 forms, and the lowest that kept both leads' crystals whole is given. The faces, their orientation and the repeat were chosen, and the foreign atoms were kept at the join and from forming a gas's molecules, so their loss wasn't tried.", "resistance": "Landauer transmission at zero bias between two semi-infinite perfect crystals, from plane-wave PAW DFT in our DFT code, in r²SCAN, PBEsol and LAK (the meta-GGA of Lebeda, Aschebrock and Kümmel), all on one structure. The junction's potential comes from a slab of 188 atoms, with about 15 Å or more of each crystal, k-points that span 38 Å or more, a Gaussian smearing of 0.1 eV and no search for lower electronic states. Each crystal's potential comes from a bulk run of its own. The plane waves fade out smoothly around 450 eV in r²SCAN, 390 eV in PBEsol and 570 eV in LAK. The conductance per area, G, is averaged over the electrons' energies at 300 K, with the atoms at rest, and is summed over 100 inequivalent k-points in r²SCAN, on a fixed mesh of 14×14. With G₁ and G₂ the perfect crystals' ballistic conductances, the specific resistance is 1/G − (1/G₁ + 1/G₂)/2, a formula that takes the arriving electrons' directions to be randomised. 1 fΩ m² is 10⁻¹⁵ Ω m².", "adhesion": "The work of separation is the least that was found for a cut at the join, with the foreign atoms free to take any place on either face, so a fast crack may need more. The leads' atoms only relax after each such move, though that can rebuild a face. None comes from or goes to the bulk on parting, so the faces keep any vacancies of the join. The potentials relaxed 697 partings, and r²SCAN their best 6. Those came from two independent searches, whose works agreed within 0.01 J/m². They tried other places for the foreign atoms only in cuts that ran among them or within about a plane of the nearest, though then from any depth, and only relaxed the other cuts. Each half keeps the stack's plane lattice, and was shaken and relaxed by r²SCAN, with no other search for reconstructions. The energies are single points with 28 k-points and 0.15 eV of smearing, extrapolated to none, each with a search for lower electronic states, which tries other magnetic orders in r²SCAN only. PBEsol and RPBE use r²SCAN's structures, scaled evenly to their own mean volume of the two leads."}, "checks_and_errors": {"resistance": "This method missed its lab check. On sharp joins of 27 pairs of elemental metals, the main method differed from the resistances measured in cold, mostly sputtered multilayers by a factor of 1.8 on average, with 16 too high, and several off by over threefold. A magnet counted by a quarter of the sum of its two spins' resistances. Without the 4 pairs that mix most in those samples the mean factor was 1.6. Where two pairs' measurements differ by over 75%, it ordered them rightly 83% of the time. Through a layer of h-BN it was many orders of magnitude under the one measurement, whose transferred sheet may not have been in clean contact. We found no usable measurement for a conducting liner, a residue or a compound's join. As a second code, SIESTA with TBtrans repeated 88 of our smaller junctions in PBEsol, on the same structures and by the same formula. Of those, 53 had a liner or residue, and 81 were drawn at random. It gave no result on 2 more. It hadn't finished 2 more. Our DFT code's whole resistance differed from SIESTA's by a median 1.9%, and by at most 17%.", "adhesion": "Works of adhesion missed our lab check, on 12 similar pairs, nearly all with Cu. Clean cells at 0 K differed from the measurements, most of which were made hot, by 99% of their size on average (10 too high).", "our_tests_of_these_stacks": "In 12 stacks, longer leads with refined k-points moved the resistance by under 4%, but by 9% through graphene. In eight, denser k-points moved the work by under 1%. The structure is far less sure. Nearly tied forms have differed twofold in resistance. In ten such joins a repeat of 1.6 to 2 times the area, with nearly the same amount, changed the resistance by a median 11% and by up to 33%. It changed the work by a median 11% and by up to 43%, except that the weakest join's doubled. Those changes include any misses of the searches. In 12 drawn at random, a search of twice the effort from another seed ended over 0.01 J/m² lower twice and higher twice, by up to 0.09 J/m² (about 4% of a typical work). ", "limits": "A join with foreign atoms is in the lowest form that was found with the conductors' faces free to rearrange, and not as a process would leave it. Leads of one conductor are aligned or twinned, so their clean join has no ordinary grain boundary and little or no resistance, whereas two conductors' has its own. The repeat is too small for wide islands. Semilocal functionals can make an oxide or a halide conduct too well."}, "layers_in_r²SCAN": {"lower Rh": {"crystal": "fcc", "surface_cells": 9, "principal_strains_in_the_plane_percent": [0.0, 0.0], "strain_along_the_normal_percent": 0.0}, "Cl": {"atoms": {"Cl": 4}, "atoms_per_nm2": 7.1, "range_of_their_heights_A": 0.0}, "upper Rh": {"crystal": "fcc", "surface_cells": 9, "principal_strains_in_the_plane_percent": [0.0, 0.0], "strain_along_the_normal_percent": 0.0, "least_angle_between_its_closest_rows_and_those_of_the_crystal_below_deg": 0, "orientation": "the lower lead's, turned by 180° about the normal"}, "the_conductor's_atoms_at_the_join_beyond_two_perfect_faces": 4}, "resistance": {"by_method": {"r²SCAN": {"specific_resistance_fOhm_m2": 0.557, "conductance_per_fOhm_m2": 0.9832, "perfect_crystal's_ballistic_conductance_per_fOhm_m2": 2.17, "percent_of_channels_reflected": 54.7, "change_in_the_resistance_on_every_other_k_point_percent": 1.3}, "PBEsol": {"specific_resistance_fOhm_m2": 0.523, "conductance_per_fOhm_m2": 1.016, "perfect_crystal's_ballistic_conductance_per_fOhm_m2": 2.17, "percent_of_channels_reflected": 53.1, "change_in_the_resistance_on_every_other_k_point_percent": 2.7}, "LAK": {"specific_resistance_fOhm_m2": 0.587, "conductance_per_fOhm_m2": 0.9633, "perfect_crystal's_ballistic_conductance_per_fOhm_m2": 2.22, "percent_of_channels_reflected": 56.5, "change_in_the_resistance_on_every_other_k_point_percent": 0.9}}, "range_across_methods_as_percent_of_their_mean": 11.5, "what_it_adds_to_a_via_of_10_by_10_nm_in_r²SCAN_ohm": 5.57}, "adhesion": {"the weakest cut": {"work_of_separation_J_m2": {"r²SCAN": 1.53, "PBEsol": 1.85, "RPBE": 0.69}, "Cl_atoms_on_each_half": {"lower": 3, "upper": 1}, "outer_layers_of_each_relaxed_half_ending_at_its_face": {"lower": "9 Rh / 4 Rh / 1 Cl / 2 Cl", "upper": "9 Rh / 9 Rh / 1 Cl"}, "work_functions_of_the_parted_faces_in_r²SCAN_eV": {"lower half": 5.8, "upper half": 5.12}}}, "other_low_forms": [{"upper_lead's_orientation": "turned by 180° about the normal from the given form's", "r²SCAN_energy_over_the_given_form_J_m2": 0.064, "the_conductor's_atoms_at_the_join_beyond_two_perfect_faces": 3, "r²SCAN_specific_resistance_fOhm_m2": 0.818}, {"r²SCAN_energy_over_the_given_form_J_m2": 0.08, "the_conductor's_atoms_at_the_join_beyond_two_perfect_faces": 3, "r²SCAN_specific_resistance_fOhm_m2": 0.803}], "with_copper_for_comparison": {"Cu(111) | about 7.5 Cl atoms per nm² | Cu(111)": {"specific_resistance_fOhm_m2": {"r²SCAN": 3.69, "PBEsol": 2.92, "LAK": 4.34}, "work_of_separation_J_m2": {"r²SCAN": 0.26, "PBEsol": 0.26}}}, "bonds_and_charges_in_r²SCAN": {"Cl": {"its_atoms": {"Cl": {"atoms": 4, "mean_bader_charge_e": -0.41, "mean_hirshfeld_moment_muB": 0.0}}, "their_neighbours": {"Cl-Cl": {"shortest_A": 3.09}, "Cl-Rh": {"shortest_A": 2.32, "within_2.93_A": {"for_each_atom": 4.0, "mean_A": 2.43}}}, "the_leads'_atoms_within_its_range_of_heights": {"Rh": {"atoms": 2, "mean_bader_charge_e": 0.21, "mean_hirshfeld_moment_muB": 0.0}}, "the_leads'_atoms_that_it_touches_beyond_that_range": {"Rh": {"atoms": 10, "mean_bader_charge_e": 0.1, "mean_hirshfeld_moment_muB": 0.0}}}, "the leads' deeper relaxed planes": {"lower Rh": {"Rh": {"atoms": 18, "mean_bader_charge_e": 0.01, "mean_hirshfeld_moment_muB": -0.04}}, "upper Rh": {"Rh": {"atoms": 18, "mean_bader_charge_e": 0.01, "mean_hirshfeld_moment_muB": 0.04}}}, "net_bader_charge_e_per_nm2": {"Cl": -2.9}}, "notes": ["From the bottom up, the repeat's layers of atoms around the Cl are 9 Rh / 4 Cl + 4 Rh / 9 Rh, with 2.3 and 2.3 Å between their mean heights. The plane there that the fewest bonds between the leads' atoms cross has 35% as many as in the lower crystal, counting a bond as fading from 2.77 to 3.09 Å.", "r²SCAN found moments of up to 0.4 μB in the stack, 0.8 μB in the lower half and 0.5 μB in the upper half, counting the slab's far faces.", "RPBE found moments of up to 0.4 μB in the lower half, counting the slab's far faces."], "structure": {"about": "The relaxed slab. Its first 18 atoms and its next 18 are perfect crystal, which the lower and the upper lead continue.", "cell_A": [[8.0623, 0.0, 0.0], [-4.0312, 6.9822, 0.0], [0.0, 0.0, 36.0]], "atoms_A": [["Rh", 2.687, 3.103, 8.694], ["Rh", 1.344, 5.431, 8.694], ["Rh", 4.031, 0.776, 8.694], ["Rh", 5.375, 3.103, 8.694], ["Rh", 4.031, 5.431, 8.694], ["Rh", 6.719, 0.776, 8.694], ["Rh", 0.0, 3.103, 8.694], ["Rh", -1.344, 5.431, 8.694], ["Rh", 1.344, 0.776, 8.694], ["Rh", 1.344, 3.879, 6.5], ["Rh", 0.0, 6.206, 6.5], ["Rh", 2.687, 1.552, 6.5], ["Rh", 4.031, 3.879, 6.5], ["Rh", 2.687, 6.206, 6.5], ["Rh", 5.375, 1.552, 6.5], ["Rh", -1.344, 3.879, 6.5], ["Rh", -2.687, 6.206, 6.5], ["Rh", 0.0, 1.552, 6.5], ["Rh", 1.344, 0.776, 26.49], ["Rh", -1.343, 5.431, 26.49], ["Rh", 0.001, 3.103, 26.49], ["Rh", 6.719, 0.776, 26.49], ["Rh", 4.032, 5.431, 26.49], ["Rh", 5.375, 3.103, 26.49], ["Rh", 4.032, 0.776, 26.49], ["Rh", 1.344, 5.431, 26.49], ["Rh", 2.688, 3.103, 26.49], ["Rh", 0.001, 1.552, 28.685], ["Rh", -2.687, 6.207, 28.685], ["Rh", -1.343, 3.879, 28.685], ["Rh", 5.375, 1.552, 28.685], ["Rh", 2.688, 6.207, 28.685], ["Rh", 4.032, 3.879, 28.685], ["Rh", 2.688, 1.552, 28.685], ["Rh", 0.001, 6.207, 28.685], ["Rh", 1.344, 3.879, 28.685], ["Rh", 6.735, 0.764, 15.268], ["Rh", 5.392, 3.107, 15.252], ["Rh", 4.031, 5.417, 15.189], ["Rh", 1.327, 0.764, 15.268], ["Rh", 0.0, 3.102, 15.232], ["Rh", -1.333, 5.445, 15.272], ["Rh", 4.031, 0.797, 15.191], ["Rh", 2.67, 3.107, 15.252], ["Rh", 1.333, 5.445, 15.272], ["Rh", 5.383, 1.555, 13.07], ["Rh", 4.031, 3.863, 13.078], ["Rh", 2.682, 6.208, 13.066], ["Rh", 0.0, 1.556, 13.067], ["Rh", -1.342, 3.884, 13.068], ["Rh", -2.682, 6.208, 13.066], ["Rh", 2.68, 1.555, 13.071], ["Rh", 1.342, 3.884, 13.068], ["Rh", 0.0, 6.209, 13.062], ["Rh", 4.031, 2.327, 10.87], ["Rh", 2.687, 4.656, 10.876], ["Rh", 5.373, -0.002, 10.873], ["Rh", -1.345, 2.327, 10.863], ["Rh", -2.687, 4.656, 10.876], ["Rh", 0.0, 0.0, 10.863], ["Rh", 1.344, 2.327, 10.863], ["Rh", 0.0, 4.65, 10.873], ["Rh", 2.69, -0.002, 10.873], ["Rh", 1.333, 5.445, 19.913], ["Rh", 2.671, 3.107, 19.932], ["Rh", 4.032, 0.797, 19.994], ["Rh", -1.332, 5.445, 19.913], ["Rh", 0.001, 3.102, 19.953], ["Rh", 1.327, 0.765, 19.917], ["Rh", 4.032, 5.418, 19.996], ["Rh", 5.393, 3.107, 19.932], ["Rh", 6.736, 0.765, 19.917], ["Rh", 0.001, 6.209, 22.123], ["Rh", 1.343, 3.885, 22.116], ["Rh", 2.68, 1.555, 22.114], ["Rh", -2.681, 6.208, 22.119], ["Rh", -1.342, 3.885, 22.116], ["Rh", 0.001, 1.556, 22.118], ["Rh", 2.682, 6.208, 22.119], ["Rh", 4.032, 3.864, 22.106], ["Rh", 5.383, 1.555, 22.114], ["Rh", 2.69, -0.001, 24.311], ["Rh", 0.001, 4.651, 24.312], ["Rh", 1.345, 2.327, 24.321], ["Rh", 0.001, 0.0, 24.321], ["Rh", -2.687, 4.656, 24.309], ["Rh", -1.344, 2.327, 24.321], ["Rh", 5.373, -0.001, 24.311], ["Rh", 2.688, 4.656, 24.309], ["Rh", 4.032, 2.327, 24.315], ["Cl", 4.032, 5.428, 17.592], ["Cl", 6.072, 3.1, 17.592], ["Cl", 1.99, 3.101, 17.592], ["Cl", 4.031, 0.779, 17.592], ["Rh", 2.01, 6.594, 17.592], ["Rh", 0.0, 1.534, 17.592], ["Rh", -2.009, 6.594, 17.592], ["Rh", 0.001, 4.669, 17.592]]}, "run_times": ["r²SCAN relaxation of a bulk crystal, in our DFT code (1 atoms): 4 s on 8 vCPUs (AMD EPYC).", "r²SCAN relaxation of the bulk crystals on their common plane lattice, in our DFT code (1 atoms): 7 s on 8 vCPUs (AMD EPYC).", "search for the stack's forms with the learned potentials PET-MAD-XS and PET-MAD, 4 runs (98 atoms): 1,612 to 4,129 s each on 16 vCPUs (AMD EPYC, Intel Xeon).", "r²SCAN relaxation of the stack, in our DFT code, 15 runs (94 to 99 atoms): 17 to 26 s each on one H200.", "r²SCAN single point of a strained bulk crystal, in our DFT code (1 atoms): 16 s on 8 vCPUs (AMD EPYC).", "r²SCAN single point, in our DFT code, 6 runs (46 to 98 atoms): 45 to 106 s each on one H200.", "search for the weakest cut with the learned potentials PET-MAD-XS and PET-MAD, 2 runs (98 atoms): 132 to 138 s each on 16 vCPUs (Intel Xeon).", "r²SCAN relaxation of one of the parted halves, in our DFT code, 13 runs (46 to 52 atoms): 9 to 16 s each on one H200.", "PBEsol relaxation of a bulk crystal, in our DFT code (1 atoms): 9 s on 8 vCPUs (AMD EPYC).", "PBEsol single point, in our DFT code, 3 runs (46 to 98 atoms): 16 to 19 s each on one H200.", "RPBE relaxation of a bulk crystal, in our DFT code (1 atoms): 6 s on 8 vCPUs (AMD EPYC).", "RPBE single point, in our DFT code, 3 runs (46 to 98 atoms): 17 to 31 s each on one H200.", "r²SCAN transmission in our DFT code, 3 runs (187 to 188 atoms): 85 to 92 s each on one H200.", "PBEsol transmission in our DFT code (188 atoms): 77 s on one H200.", "LAK transmission in our DFT code (188 atoms): 113 s on one H200."]}